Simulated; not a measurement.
{"formula": "Pb6SeS5", "space_group": "C2/m", "property": "refractive index and optical absorption", "method": {"name": "r²SCAN+rVV10 by independent particles, moved to HSE06's gap, without excitons, local fields, phonons or spin–orbit coupling", "program": "dft", "known_error": "In our test on PbTe, whose gap spin–orbit coupling nearly closes, this method falsely made it a solar cell of 28% efficiency."}, "notes": ["If p, d or f levels of Pb form a band edge, spin–orbit coupling mixes them, which can brighten a weak or forbidden transition, though not one that parity forbids.", "The onsets share the error of HSE06's gap. In our tests on 56 compounds of Tl, Pb or Bi, HSE06 without spin–orbit coupling missed the measured gap by 0.5 eV on average, and was usually too wide.", "The remaining notes are on the crystal's structure and ground state.", "The ground state's two gaps alone don't show whether spin–orbit coupling has inverted the bands.", "Without spin–orbit coupling, the gap in r²SCAN+rVV10 of a compound of Pb, Bi or Po can be far wider than the real one, as it is in PbTe and Bi₂Te₃.", "With spin–orbit coupling a gap in r²SCAN+rVV10 is usually too narrow, unless the bands are inverted, so it needn't be nearer the real one than the gap without."], "caution": "Some of these results are doubtful; see the notes after them.", "structure": {"cell": {"a": 7.317, "b": 12.682, "c": 7.319, "beta": 109.51}, "sites": [["Pb", "4i", 0.2546, 0, 0.7455], ["Pb", "8j", 0.2459, 0.3303, 0.7476], ["Se", "2a", 0, 0, 0], ["S", "2d", 0, 0.5, 0.5], ["S", "4g", 0, 0.3321, 0], ["S", "4h", 0, 0.1639, 0.5]], "relaxed_in": "r²SCAN+rVV10", "starting_structure": "a calculated one from the Alexandria database"}, "values": {"refractive_index_at_long_wavelengths": 3.77, "electronic_permittivity": 14.2, "refractive_index_at_589_nm": 4.63, "refractive_index_at_589_nm_by_polarisation": {"at 24° from c": 4.63, "along b": 4.63, "at 43° from a": 4.64}, "birefringence_at_long_wavelengths": 0.004, "birefringence_at_589_nm": 0.011, "abbe_number": null, "onset_of_direct_absorption_at_1_per_μm_eV": 0.94, "onset_above_band_gap_eV": 0.15, "onset_of_direct_absorption_at_10_per_μm_eV": 1.93, "direct_absorption_at_589_nm_per_μm": 14, "efficiency_of_an_ideal_solar_cell_0.5_μm_thick_by_direct_absorption_percent": 22.8}, "ground_state": {"method": "r²SCAN+rVV10", "program": "dft", "energy_above_hull_meV_per_atom": 3, "magnetic_order": "none"}, "notes_on_the_results": {"notes": ["Spin–orbit coupling takes much of HSE06's gap, so this spectrum, which lacks it, may be far from the real one.", "Every transition is moved up by 0.21 eV, which makes the least direct gap 0.79 eV, as in HSE06. That is also its band gap.", "The transition across r²SCAN+rVV10's least direct gap, at Γ, is weak: its Kane energy 2|p|²/m is 0.89 eV, as a mean over polarisations. The first transition at that point whose mean Kane energy is 1 eV or more lies 1.54 eV higher.", "Up to 8 eV, the mean ε₂, smoothed by 0.1 eV, has peaks of 34 at 3.5 eV and 3.7 at 7.8 eV.", "Light of 589 nm lies above the direct gap, so the index there is the real part of a complex one, which we haven't tested and which can change fast with the wavelength. The mean index rises by 0.4129 from 656 to 486 nm, for an Abbe number of 8.8, which doesn't count, since the crystal absorbs at or near those wavelengths.", "Sunlight (AM1.5G) offers 55.2 mA/cm² above the band gap of 0.79 eV, of which a film 500 nm thick on a mirror, with no reflection at its front, absorbs 49.1. With only the radiative loss of a perfect absorber with that gap, a film's efficiency would be 22.8%.", "Spin–orbit coupling, which is left out, narrows the least direct gap by 0.51 eV, and may move the onsets by as much. A solar cell's efficiency could be far from this one.", "Spin–orbit coupling may invert these bands, which would make this spectrum's edge false."]}, "run_times": {"this_property": ["HSE06 single point with band energies (12 atoms, 60 k-points, bands at 3 k-points): 55 s on 16 vCPUs (Intel Xeon).", "r²SCAN+rVV10 single point with independent-particle optics (12 atoms, 108 k-points, 123 bands, k·p interpolation between the k-points): 25 s on 16 vCPUs (AMD EPYC).", "r²SCAN+rVV10 single point with independent-particle optics (12 atoms, 108 k-points, 1 k-point for the optics, 19 empty bands): 15 s on 16 vCPUs (AMD EPYC).", "Together these used 25 vCPU-minutes."]}}